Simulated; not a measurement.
{"formula": "Gd3NbO7", "space_group": "Pc", "property": "Bader charges", "method": {"name": "r²SCAN, with Bader's analysis of the density", "program": "our DFT code", "known_error": "In our tests on over 100 crystals, our DFT code's and VASP's mean charges of an element differed by 0.01 e in the median, and by about 0.3 e at most, in perchlorates, where our DFT code's match a calculation with all the electrons."}, "notes": ["Sites are numbered by element in the order of the structure's list, and are given only where an element's atoms differ by 0.05 e or more.", "A Bader charge is not an oxidation state: in a salt it's usually smaller, and in an alloy it also counts how the atoms share the space.", "Our own script averages the atoms' charges, and gives any maximum of the density on a bond between two like atoms of a non-metal or metalloid to those atoms.", "The remaining notes are on the crystal's structure and ground state.", "In a wide-gap oxide of Ti, V, Nb, Ta, Mo or W, the gap in r²SCAN is typically 0 to 15% below the measured edge of absorption, by our tests.", "r²SCAN can choose the wrong magnetic order, or give one to a crystal that really has none."], "caution": "The crystal's structure or ground state is in some doubt; see the notes after the results.", "values": {"mean_charges_e": {"Gd": 2.14, "Nb": 2.83, "O": -1.32}, "charges_of_unlike_sites_e": {"Gd1": 2.12, "Gd2": 2.12, "Gd3": 2.19, "O1": -1.38, "O2": -1.38, "O3": -1.39, "O4": -1.3, "O5": -1.27, "O6": -1.28, "O7": -1.27}, "mean_basin_volumes_Å3": {"Gd": 14.9, "Nb": 9.6, "O": 14.4}}, "structure": {"cell": {"a": 8.136, "b": 5.625, "c": 7.661, "beta": 117.95}, "sites": [["Gd", "2a", 0, -0.0044, 0], ["Gd", "2a", 0.216, 0.4768, 0.925], ["Gd", "2a", 0.4596, 0.0336, 0.3705], ["Nb", "2a", 0.6799, 0.4696, 0.7449], ["O", "2a", 0.1255, 0.1167, 0.8066], ["O", "2a", 0.2082, 0.2859, 0.185], ["O", "2a", 0.4048, 0.2482, 0.6321], ["O", "2a", 0.5115, 0.268, 0.1157], ["O", "2a", 0.6728, 0.349, 0.5101], ["O", "2a", 0.7404, 0.185, 0.9055], ["O", "2a", 0.9183, 0.3873, 0.3539]], "relaxed_in": "r²SCAN", "starting_structure": "a calculated one from the Alexandria database"}, "ground_state": {"method": "r²SCAN", "program": "our DFT code", "energy_above_hull_meV_per_atom": 116, "magnetic_order": "antiferromagnetic", "kind_of_order_is_decided_in_this_method": false}, "notes_on_the_results": {"notes": ["The remaining notes are on the crystal's structure and ground state.", "The crystal's relaxation moved far from the starting structure.", "The crystal lies 116 meV per atom above another structure of this formula, one from the Materials Project in space group C222_1.", "The magnetic order is undecided, since the lowest states are too close to rank with confidence.", "The gap depends on the order: in r²SCAN and on the same k-points, another state, with a net moment of 7.0 μB per formula unit, has a gap that is 0.12 eV narrower."]}, "run_times": {"this_property": ["Our DFT code, r²SCAN single point with Bader charges (22 atoms, 144 k-points, spin-polarised): 2.6 min on 16 vCPUs (AMD EPYC)."]}}